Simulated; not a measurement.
{"formula": "BaLaCuS3", "space_group": "Pnma", "property": "electric field gradients and quadrupole couplings", "method": {"name": "r²SCAN+rVV10", "program": "dft", "known_error": "In our tests on 74 crystals, 83 quadrupole couplings of various elements lay typically 10% from the measured ones, and within 25% four times in five, though small ones can be far off."}, "notes": ["The gradients are for atoms at rest. Vzz is the tensor's principal value of largest size. A coupling is the size of eQVzz/h, for the isotope's tabulated quadrupole moment Q (Stone, IAEA, INDC(NDS)-0833, 2021). A site's number counts its element's sites in the structure's order.", "The remaining notes are on the crystal's structure and ground state.", "A crystal with this formula and space group has been made, but this one began from another, predicted structure, and needn't have the same arrangement of atoms.", "r²SCAN+rVV10 puts Cu's and Ag's filled d levels too high, so such a compound's gap is typically 0.6 to 1.1 eV too narrow, and can close."], "caution": "The crystal's structure or ground state is in some doubt; see the notes after the results.", "structure": {"cell": {"a": 10.907, "b": 4.132, "c": 13.128}, "sites": [["Ba", "4c", 0.2086, 0.25, 0.0073], ["La", "4c", 0.4887, 0.25, 0.7748], ["Cu", "4c", 0.2642, 0.25, 0.2836], ["S", "4c", 0.1051, 0.25, 0.4024], ["S", "4c", 0.2475, 0.25, 0.6867], ["S", "4c", 0.4487, 0.25, 0.3726]], "relaxed_in": "r²SCAN+rVV10", "starting_structure": "a calculated one from the Open Quantum Materials Database"}, "values": {"sites": {"Ba": {"Vzz_1e21_V_per_m2": 2.02, "asymmetry": 0.17, "isotope": "137Ba", "quadrupole_coupling_size_MHz": 11.5, "highest_NQR_line_MHz": 5.78}, "La": {"Vzz_1e21_V_per_m2": 6.45, "asymmetry": 0.26, "isotope": "139La", "quadrupole_coupling_size_MHz": 32.1, "highest_NQR_line_MHz": 6.83}, "Cu": {"Vzz_1e21_V_per_m2": -1.5, "asymmetry": 0.32, "Vzz_axis": "at 39° to its shortest bond (to S)", "isotope": "63Cu", "quadrupole_coupling_size_MHz": 7.97, "highest_NQR_line_MHz": 4.05}, "S1": {"Vzz_1e21_V_per_m2": 5.28, "asymmetry": 0.26, "isotope": "33S", "quadrupole_coupling_size_MHz": 8.86, "highest_NQR_line_MHz": 4.48}, "S2": {"Vzz_1e21_V_per_m2": 5.79, "asymmetry": 0.7, "isotope": "33S", "quadrupole_coupling_size_MHz": 9.72, "highest_NQR_line_MHz": 5.24}, "S3": {"Vzz_1e21_V_per_m2": 4.27, "asymmetry": 0.08, "isotope": "33S", "quadrupole_coupling_size_MHz": 7.16, "highest_NQR_line_MHz": 3.59}}}, "ground_state": {"method": "r²SCAN+rVV10", "program": "dft", "energy_above_hull_meV_per_atom": 14, "magnetic_order": "none"}, "notes_on_the_results": {"notes": ["By Löwdin's projections, Cu's d orbitals hold 9.77 electrons, and dxy + dx²−y² − (dxz + dyz)/2 − dz² is +0.02, with z along the axis of Vzz. These counts move charge from anions to cations, so they compare only between sites with like neighbours, and to about 0.03 electron. A positive imbalance makes Vzz more positive, but uneven p orbitals, which aren't counted, often outweigh it.", "The remaining notes are on the crystal's structure and ground state.", "The crystal lies 14 meV per atom above another structure of this formula, one from the Materials Project in space group Pnma too but with its atoms arranged differently."]}, "run_times": {"this_property": ["r²SCAN+rVV10 single point with electric field gradients (24 atoms, 72 k-points): 19 s on 16 vCPUs (AMD EPYC).", "r²SCAN+rVV10 single point (24 atoms, 72 k-points): 23 s on 16 vCPUs (AMD EPYC).", "Together these used 11 vCPU-minutes."]}}